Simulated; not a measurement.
{"material": "amorphous Nb₀.₇Si₀.₃O₂.₃₅ on Ge₇Sn", "family": "amorphous insulators on silicon, germanium and other cubic channels", "design": {"channel": "Ge7Sn", "host": "Nb", "guest": "Si", "share": 0.3, "nitrogen": 0}, "what": "one cell of amorphous Nb₀.₇Si₀.₃O₂.₃₅", "formula": "Nb22O73Si9", "method": "Quenched from the melt with the learned potential PET-MAD, which also gave the vibrations, and relaxed with its cell in r²SCAN (our DFT code). The gap with vibrations is from one snapshot, so its difference from the gap at rest is noisy. A gap is at Γ. It passes over one filled level for every 20 anions, and up to as many empty ones that are spread over fewer than ten atoms. Our DFT code is version 0.2.0, and VASP is version 6.6.1, in our patched build r10. PET-MAD gives forces in two ways, as the gradient of its energy and by a quicker direct prediction, which needn't agree with it. This cell was quenched with the gradient, and the glasses in the method's own check against measurements with the direct forces. The optical permittivity is from r²SCAN in VASP.", "check_against_measurements": {"summary": "This method failed its check, against internal photoemission from one group on 12 channels and photoemission from seven groups on silicon. Between channels, a change in the insulator's conduction edge over the channel's valence edge was 0.68 eV off (root mean square), where 0.5 was allowed and predicting no change gives 0.70. A change of insulator was 0.69 eV off for electrons, against 0.64, and 0.87 for holes, against 0.92. Without silica, both were about twice as far off as predicting no change. Against internal photoemission, the conduction edges of insulators other than silica lay 0.5 eV too low on silicon, on average, and 0.5 eV too high on germanium. Barriers for holes were 0.7 eV too high on average, and Al₂O₃'s and HfO₂'s on silicon 0.9 to 2.3 eV too high. Nine of the alloy channels weren't compared, SiGe among them. The channel's gap, which the barrier for electrons subtracts, is unchecked, as are the density, the permittivity and the bonds.", "properties": {}}, "caveats": ["By our own rule, a cell is partly crystallised if its cations' strongest Bragg peak is over half a perfect crystal's. Glassy ones have 0.15 to 0.4 of it, and some lie between.", "The hybrid's gaps of these glasses can miss those of real films by about 2 eV either way. Silica's is 9.9 eV against a measured 8.9 (Afanas'ev and Stesmans, 2000)."], "quench_ps": 14.1, "partly_crystallised": false, "density_g_cm3": 3.196, "optical_permittivity_zz": 3.363, "gap_ev": {"r2scan": 3.459, "hse06": 4.49, "dielectric_dependent_pbe0": 5.684, "dielectric_dependent_pbe0_with_vibrations": 5.415}, "cations": {"Nb": {"anions_around": 4.909, "median_bond_angstrom": 1.918}, "Si": {"anions_around": 4.0, "median_bond_angstrom": 1.616}}, "largest_force_left_ev_angstrom": 0.051, "structure_from_learned_potential": {"lattice_angstrom": [[12.188, 0.0, 0.0], [0.0, 12.188, 0.0], [0.0, 0.0, 12.188]], "sites_fractional": [["O", 0.6818, 0.5234, 0.9535], ["Nb", 0.6392, 0.1877, 0.4122], ["Nb", 0.6083, 0.6538, 0.5943], ["O", 0.0689, 0.8957, 0.6537], ["Nb", 0.8323, 0.7558, 0.204], ["O", 0.1753, 0.1941, 0.202], ["O", 0.7639, 0.8524, 0.4794], ["Nb", 0.6858, 0.3732, 0.9902], ["O", 0.4807, 0.6309, 0.644], ["O", 0.3632, 0.4283, 0.2264], ["Nb", 0.0629, 0.4201, 0.9603], ["O", 0.7579, 0.9278, 0.891], ["O", 0.1997, 0.3595, 0.3443], ["O", 0.306, 0.3831, 0.6424], ["O", 0.5985, 0.9424, 0.3725], ["Nb", 0.263, 0.3599, 0.4868], ["O", 0.6546, 0.5361, 0.4996], ["O", 0.0485, 0.704, 0.7482], ["Nb", 0.0073, 0.6291, 0.4042], ["O", 0.2135, 0.7712, 0.1321], ["O", 0.98, 0.5195, 0.2845], ["Nb", 0.4514, 0.9804, 0.3193], ["O", 0.0683, 0.7252, 0.9587], ["O", 0.1146, 0.36, 0.5497], ["O", 0.9394, 0.4564, 0.0585], ["O", 0.633, 0.3403, 0.4163], ["O", 0.3018, 0.2126, 0.4823], ["O", 0.0488, 0.7115, 0.5336], ["O", 0.1751, 0.8929, 0.3195], ["O", 0.4623, 0.1667, 0.6448], ["Si", 0.0138, 0.7744, 0.6427], ["Si", 0.0001, 0.665, 0.8639], ["Si", 0.5441, 0.0229, 0.0506], ["O", 0.5172, 0.1442, 0.3452], ["O", 0.93, 0.3098, 0.2291], ["O", 0.9458, 0.51, 0.5026], ["O", 0.7097, 0.5862, 0.7142], ["Si", 0.6577, 0.8288, 0.4014], ["O", 0.7971, 0.9851, 0.6441], ["Nb", 0.631, 0.8946, 0.8356], ["O", 0.4642, 0.1151, 0.0016], ["O", 0.3155, 0.059, 0.2895], ["O", 0.1425, 0.6617, 0.3425], ["O", 0.7671, 0.1729, 0.7319], ["O", 0.5454, 0.3106, 0.9906], ["Si", 0.646, 0.4718, 0.3838], ["Nb", 0.2424, 0.3315, 0.1877], ["O", 0.6724, 0.8065, 0.6754], ["O", 0.9071, 0.7233, 0.3484], ["Nb", 0.3562, 0.101, 0.58], ["Nb", 0.2521, 0.7576, 0.2734], ["O", 0.7577, 0.4792, 0.3128], ["Si", 0.4298, 0.2407, 0.9868], ["O", 0.01, 0.2932, 0.9033], ["O", 0.6212, 0.7364, 0.8747], ["Nb", 0.9131, 0.1804, 0.2991], ["O", 0.2451, 0.0579, 0.6903], ["O", 0.7613, 0.1475, 0.3295], ["Si", 0.4054, 0.5149, 0.3169], ["O", 0.82, 0.6198, 0.1449], ["O", 0.5381, 0.9281, 0.9537], ["O", 0.8846, 0.0878, 0.164], ["O", 0.0075, 0.1148, 0.7633], ["O", 0.9154, 0.2587, 0.4467], ["Si", 0.7789, 0.859, 0.61], ["Nb", 0.7253, 0.6318, 0.8539], ["O", 0.9209, 0.327, 0.6866], ["O", 0.579, 0.7485, 0.4715], ["Nb", 0.1676, 0.0386, 0.255], ["O", 0.7034, 0.769, 0.2921], ["O", 0.3847, 0.8465, 0.3063], ["Nb", 0.8914, 0.215, 0.8178], ["Nb", 0.9646, 0.3641, 0.5476], ["O", 0.6719, 0.0626, 0.0562], ["Nb", 0.1154, 0.0037, 0.7553], ["Nb", 0.8234, 0.0143, 0.0466], ["Nb", 0.8702, 0.4639, 0.1973], ["O", 0.5394, 0.5138, 0.3173], ["O", 0.1457, 0.9824, 0.1159], ["O", 0.9561, 0.9343, 0.9981], ["O", 0.6085, 0.0166, 0.7374], ["Nb", 0.329, 0.3932, 0.7975], ["O", 0.4086, 0.9962, 0.4841], ["O", 0.5022, 0.9846, 0.169], ["Si", 0.7039, 0.0782, 0.6671], ["O", 0.0112, 0.5339, 0.868], ["O", 0.4293, 0.4871, 0.8279], ["O", 0.3446, 0.2753, 0.0803], ["O", 0.7846, 0.3207, 0.8912], ["Nb", 0.0729, 0.8535, 0.0504], ["O", 0.6608, 0.1245, 0.5505], ["O", 0.986, 0.7997, 0.1624], ["O", 0.7417, 0.3677, 0.1258], ["O", 0.3543, 0.6342, 0.2912], ["O", 0.8612, 0.1211, 0.933], ["O", 0.7861, 0.8703, 0.1115], ["O", 0.8675, 0.6884, 0.8759], ["O", 0.3656, 0.4671, 0.438], ["O", 0.8824, 0.7872, 0.6468], ["O", 0.3747, 0.2597, 0.8674], ["O", 0.1413, 0.9379, 0.882], ["O", 0.2005, 0.4276, 0.88], ["O", 0.1479, 0.4075, 0.0965], ["O", 0.0342, 0.0899, 0.3324]]}, "structure_after_r2scan": {"lattice_angstrom": [[12.142, -0.135, 0.139], [-0.135, 12.355, 0.054], [0.139, 0.054, 12.002]], "sites_fractional": [["O", 0.6771, 0.5184, 0.9568], ["Nb", 0.6341, 0.1985, 0.4149], ["Nb", 0.5986, 0.6539, 0.595], ["O", 0.0635, 0.9011, 0.652], ["Nb", 0.8326, 0.7489, 0.203], ["O", 0.1744, 0.1893, 0.2046], ["O", 0.7565, 0.8458, 0.4721], ["Nb", 0.6887, 0.3699, 0.9898], ["O", 0.4711, 0.6275, 0.6497], ["O", 0.3618, 0.433, 0.2162], ["Nb", 0.0728, 0.4205, 0.9568], ["O", 0.757, 0.931, 0.8913], ["O", 0.2049, 0.3528, 0.3456], ["O", 0.3251, 0.3864, 0.6405], ["O", 0.5952, 0.9316, 0.3595], ["Nb", 0.2713, 0.3667, 0.4879], ["O", 0.6442, 0.5412, 0.4955], ["O", 0.0434, 0.7089, 0.7436], ["Nb", 0.0058, 0.6287, 0.4053], ["O", 0.2151, 0.7799, 0.1257], ["O", 0.9801, 0.515, 0.2878], ["Nb", 0.4469, 0.9794, 0.3271], ["O", 0.0632, 0.7304, 0.9578], ["O", 0.125, 0.3747, 0.5555], ["O", 0.9466, 0.4569, 0.0562], ["O", 0.6139, 0.3478, 0.415], ["O", 0.3146, 0.2218, 0.4854], ["O", 0.0468, 0.72, 0.5277], ["O", 0.167, 0.8871, 0.3172], ["O", 0.4632, 0.1714, 0.6544], ["Si", 0.0088, 0.7803, 0.6389], ["Si", 0.0014, 0.6641, 0.8632], ["Si", 0.5381, 0.0183, 0.051], ["O", 0.5211, 0.1408, 0.3433], ["O", 0.9351, 0.3088, 0.226], ["O", 0.9471, 0.5129, 0.5097], ["O", 0.7016, 0.589, 0.7132], ["Si", 0.65, 0.8202, 0.3951], ["O", 0.7925, 0.9847, 0.6295], ["Nb", 0.6305, 0.8923, 0.8375], ["O", 0.4656, 0.1089, 0.9927], ["O", 0.3067, 0.0554, 0.3088], ["O", 0.1423, 0.6579, 0.3378], ["O", 0.7754, 0.1629, 0.7347], ["O", 0.5507, 0.3012, 0.9924], ["Si", 0.6385, 0.4764, 0.3792], ["Nb", 0.2443, 0.3256, 0.1877], ["O", 0.6662, 0.8068, 0.6745], ["O", 0.9031, 0.7166, 0.3486], ["Nb", 0.3602, 0.1082, 0.5825], ["Nb", 0.2497, 0.7587, 0.2683], ["O", 0.7554, 0.477, 0.312], ["Si", 0.4333, 0.2334, 0.9859], ["O", 0.0158, 0.296, 0.9001], ["O", 0.6253, 0.736, 0.881], ["Nb", 0.9169, 0.1834, 0.3018], ["O", 0.2435, 0.0608, 0.6889], ["O", 0.7621, 0.1667, 0.3363], ["Si", 0.4044, 0.5223, 0.3032], ["O", 0.8251, 0.6152, 0.1407], ["O", 0.5345, 0.9217, 0.9573], ["O", 0.8794, 0.0845, 0.1734], ["O", 0.0094, 0.1129, 0.7685], ["O", 0.9297, 0.2637, 0.4486], ["Si", 0.7729, 0.8584, 0.6034], ["Nb", 0.721, 0.6281, 0.8557], ["O", 0.9254, 0.3258, 0.6883], ["O", 0.5655, 0.7481, 0.4726], ["Nb", 0.1627, 0.0351, 0.2615], ["O", 0.6981, 0.754, 0.2899], ["O", 0.3761, 0.8472, 0.3202], ["Nb", 0.8944, 0.2136, 0.8226], ["Nb", 0.9731, 0.3686, 0.5501], ["O", 0.6671, 0.0539, 0.0643], ["Nb", 0.1138, 0.0039, 0.756], ["Nb", 0.8205, 0.0115, 0.0544], ["Nb", 0.8731, 0.4627, 0.1958], ["O", 0.5392, 0.5214, 0.305], ["O", 0.1457, 0.9844, 0.1172], ["O", 0.9544, 0.9395, 0.0004], ["O", 0.6085, 0.0137, 0.738], ["Nb", 0.3444, 0.3927, 0.7977], ["O", 0.4199, 0.0013, 0.494], ["O", 0.4833, 0.986, 0.1695], ["Si", 0.7049, 0.0768, 0.6653], ["O", 0.0265, 0.537, 0.8664], ["O", 0.4518, 0.4776, 0.8325], ["O", 0.3507, 0.2652, 0.0852], ["O", 0.7885, 0.3234, 0.8863], ["Nb", 0.0738, 0.8601, 0.0458], ["O", 0.6601, 0.1342, 0.5535], ["O", 0.9842, 0.8017, 0.1607], ["O", 0.7465, 0.3646, 0.1256], ["O", 0.3549, 0.639, 0.2731], ["O", 0.8591, 0.1268, 0.944], ["O", 0.7855, 0.867, 0.116], ["O", 0.867, 0.6758, 0.8759], ["O", 0.363, 0.4805, 0.4295], ["O", 0.8767, 0.7905, 0.6416], ["O", 0.3769, 0.2579, 0.8676], ["O", 0.1414, 0.9357, 0.8834], ["O", 0.2131, 0.4305, 0.8765], ["O", 0.1511, 0.3992, 0.095], ["O", 0.0304, 0.0867, 0.34]]}, "run_times": ["r²SCAN and HSE06 on the channel's crystal in our DFT code (8 atoms): 55 s on 16 vCPUs (Intel Xeon).", "melt and quench of the insulator on the channel with PET-MAD, 10 runs (238 atoms): 558 to 3,204 s each on 16 vCPUs (AMD EPYC, Intel Xeon).", "r²SCAN relaxation of the stack in our DFT code, 10 runs (238 atoms): 328 to 592 s each on 16 vCPUs (AMD EPYC, Intel Xeon).", "melt, quench and vibrations of the glass with PET-MAD, on its energy's gradient, 6 runs (104 atoms): 2,928 to 3,468 s each on 4 vCPUs (AMD EPYC, Intel Xeon).", "r²SCAN relaxation of the glass in our DFT code, 6 runs (104 atoms): 152 to 930 s each on 16 vCPUs (AMD EPYC, Intel Xeon).", "levels of the glass in our DFT code, once with HSE06 and twice with dielectric-dependent PBE0, 6 runs (104 atoms): 268 to 694 s each on 16 vCPUs (AMD EPYC, Intel Xeon)."]}